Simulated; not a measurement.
{"title": "Selective deposition: the packing of a layer of HBpin [pinacolborane] on amorphous Al₂O₃ with 7.2 OH per nm²", "series": [{"series": "Selective deposition: a layer of HBpin [pinacolborane] on each surface", "what_changes": "the surface"}, {"series": "Selective deposition: a layer of each inhibitor on amorphous Al₂O₃ with 7.2 OH per nm²", "what_changes": "the inhibitor"}], "layer": "a layer of BC₆H₁₂O₂ from HBpin, held by B–O bonds, in place of some of the face's H", "equation": "HBpin + H* → BC₆H₁₂O₂* + H₂", "notation": "A star marks what is bound to the surface.", "method": {"slab": "The slab was cut from a glass that the learned potential PET-MAD-S 1.6 quenched from the melt, and that r²SCAN+rVV10 relaxed to zero stress. Its lower part is held, and carries three split water molecules. That potential placed the water, and annealed the slab, and r²SCAN+rVV10 then chose among several forms. For this record DFT relaxed all but the 52 held atoms of the slab's 111 (Al₃₆H₁₄O₆₁), in a periodic cell of 10.36 by 10.70 Å at 90° (1.11 nm²) that is 30 Å high.", "dft": "Plane-wave PAW DFT, with a cutoff of 540 eV (around which the plane waves fade out), the Γ point alone, Gaussian smearing of 0.01 eV and a dipole correction. Each gas is one molecule in a box, at the same cutoff. Structures were converged on r²SCAN+rVV10's own forces, nearly always to 0.04 eV/Å, and to 0.1 unless a doubt says otherwise, by our optimiser, in which a learned potential only chooses the next point. Each energy is then a single point with a search for lower electronic states, magnetic ones included. The values in HSE06-D3(BJ), optB88-vdW, rev-vdW-DF2 and ωB97M-V are such single points on r²SCAN+rVV10's structures, and not those methods' own minima or saddles.", "form": "Its form is the product of a first reaction on the clean face: exchange of its H with the face's O–H. Our rule on r²SCAN+rVV10's rates picked it as the likeliest to last, of the forms that were calculated.", "search": "Molecules were added one at a time, from 333 starts in all, which the potential PET-MAD (PET-MAD-S 1.6, learned from r²SCAN without spin), with D3(BJ) added, relaxed and ranked. In that search each took the lowest site that was left, and the earlier ones kept theirs, though DFT may have preferred other sites at each coverage. The best were also annealed from 450 K with a second learned potential. At each listed coverage DFT took a few steps from the best few of each search, and relaxed the lowest. A lower packing may exist."}, "known_errors": ["This method's transition states missed our check against measurements: r²SCAN+rVV10 put 18 of 19, mostly of small molecules on silicon and metals, lower against the gas than experiments do, and was off by 0.38 eV on average (76% of their mean size, or 3.7 decades in a rate at 250 °C), and rev-vdW-DF2 by 0.30 eV (59%). A second check judged r²SCAN+rVV10's mean errors by pass marks that we fixed beforehand. Its measurements are mostly of small molecules, and its desorptions mostly of weakly bound ones, near 200 K. The 55 free-energy barriers to desorption from metals were 22% off, mostly too high, which passes, but is no better than guessing one value for all (rev-vdW-DF2 was 30% off, mostly too low, and misses). Without Au and Ag r²SCAN+rVV10's error is 32%, which would miss. The 31 on bare oxides and graphite were 18% off, which passes (rev-vdW-DF2 was 29% off, and misses). The 20 prefactors of desorption were 1.5 decades off, mostly too high, which only just passes, but is no better than guessing one value for all. The 16 free-energy barriers to a first reaction on metals were 26% off, mostly too low, which misses (rev-vdW-DF2 was 26% off, mostly too low, and misses). The 14 free-energy barriers to a layer's decomposition on metals were 51% off, mostly too high, which misses, and is no better than guessing one value for all (rev-vdW-DF2 was 50% off, and misses). The worst was four times too high, in a perfect layer that left its fragments no free site, and 3 more layers gave no value. The 10 chances that a precursor reacts at a collision were 4.2 decades off, too high in 8, which misses, and is no better than guessing one value for all (rev-vdW-DF2 was 4.0 decades off, too high in 8, and misses). About half of those references are our estimates from the dose that saturates a face, whereas the calculation is for its best site. The 12 chances that H₂ or CH₄ reacts at a collision with a metal were 1.6 decades off, too high in 12, which passes (rev-vdW-DF2 was 1.0 decades off, too high in 10, and passes). The 43 full layers' densities were 27% off, which misses. On metals the outcome was right for 42 of 43 molecules that react on heating, and 18 of 27 that leave whole, which misses. Another 5 of its slowest cases hadn't ended. No rate was checked for a precursor of Mo, Ru or Hf, on a native oxide, or for any precursor on a layer.", "Of 30 random early layers that were searched again, twice as hard and from another seed, 28 (nine on conductors) were compared in r²SCAN+rVV10, as the other two had since been given another form. The full layer's count changed in 10 (36%), by one molecule in seven and by two in three, so its density is rough. At the same coverage the mean energy of adding moved by 0.05 eV on average (4% of its mean size), either way. The first molecule's moved by over 0.1 eV in five, and by 0.69 eV (32%) at most.", "This is one patch of 1.1 nm² of one glass, whose sites differ from each other and from other patches'.", "Every molecule takes one form, that of the first on the clean face, and counts only if it lies about as close to the face as that. Later reactions, such as further bonds to the face or cross-links, are left out, as are the barriers to adding each molecule. The cell holds a whole number of molecules, so the density comes in steps of 0.90 per nm². A real layer has disorder and gaps that so small a cell can't show.", "Energies are electronic ones, extrapolated to no smearing, with no zero-point, thermal or entropy terms and no spin–orbit coupling. They hold for this slab and coverage, and the slab's size wasn't varied for this case.", "These are calculated steps on ideal slabs, and no forecast of whether or where a film grows, even where the methods agree. A rule that we built on such steps called 22 of 50 published cases of selective deposition rightly (44%), where always saying “no selectivity” gets 25.", "The Al₂O₃ slab isn't in its lowest form. The values here count from the slab as it was prepared, unless they say otherwise."], "coverages": {"about": "An energy of adding is the equation's, for each molecule that was added since the row before, and is negative where that is favourable. Heights are those of each molecule's top atom above the clean face's four highest heavy atoms. The hidden share and the widest opening (a circle's diameter) are of the molecules' van der Waals spheres, seen from straight above. The spacing is the mean distance to the nearest molecule's foot. Charges are Bader's, for each molecule's largest fragment. All but the energies are r²SCAN+rVV10's.", "in_order": [{"molecules": 0, "per_nm2": 0.0, "protons_on_the_face": {"O–H": 8}, "dipole_e_Å": -0.24, "levels_from_the_vacuum_eV": {"highest_filled": -6.73, "lowest_empty": -2.13}}, {"molecules": 1, "per_nm2": 0.9, "energy_of_adding_eV": {"r²SCAN+rVV10": -1.74, "rev-vdW-DF2": -1.62, "optB88-vdW": -1.78, "HSE06-D3(BJ)": -1.68, "ωB97M-V": -1.69}, "bonds_to_the_face": {"B–O": {"for_each_molecule": 1.0, "mean_Å": 1.32}}, "hydrogen_bonds": {"the face's O–H to its O": {"for_each_molecule": 1.0, "mean_Å": 1.7}}, "heights_Å": [4.7], "spacing_Å": 10.4, "hidden_share": 0.31, "widest_opening_Å": 7.9, "charge_e": 0.81, "protons_on_the_face": {"O–H": 7}, "dipole_e_Å": -0.07, "levels_from_the_vacuum_eV": {"highest_filled": -6.44, "lowest_empty": -1.84}}, {"molecules": 2, "per_nm2": 1.8, "bonds_to_the_face": {"B–O": {"for_each_molecule": 1.0, "mean_Å": 1.34}}, "hydrogen_bonds": {"the face's O–H to its O": {"for_each_molecule": 0.5, "mean_Å": 1.73}}, "heights_Å": [3.8, 4.8], "spacing_Å": 5.9, "hidden_share": 0.64, "widest_opening_Å": 3.3, "charge_e": 0.81, "protons_on_the_face": {"O–H": 6}, "dipole_e_Å": 0.06, "levels_from_the_vacuum_eV": {"highest_filled": -6.29, "lowest_empty": -1.61}}, {"molecules": 3, "per_nm2": 2.7, "is": "the full layer", "bonds_to_the_face": {"B–O": {"for_each_molecule": 1.0, "mean_Å": 1.34}}, "hydrogen_bonds": {"the face's O–H to its O": {"for_each_molecule": 0.7, "mean_Å": 2.04}}, "heights_Å": [3.9, 4.8, 6.1], "spacing_Å": 4.3, "hidden_share": 0.85, "widest_opening_Å": 3.2, "charge_e": 0.8, "protons_on_the_face": {"O–H": 5}, "dipole_e_Å": 0.17, "levels_from_the_vacuum_eV": {"highest_filled": -6.04, "lowest_empty": -1.43}}, {"molecules": 4, "per_nm2": 3.6, "is": "one more than the full layer", "bonds_to_the_face": {"B–O": {"for_each_molecule": 1.0, "mean_Å": 1.34}}, "hydrogen_bonds": {"the face's O–H to its O": {"for_each_molecule": 0.5, "mean_Å": 1.81}}, "heights_Å": [3.7, 4.9, 5.0, 6.2], "spacing_Å": 4.1, "hidden_share": 1.0, "widest_opening_Å": 0.0, "charge_e": 0.8, "protons_on_the_face": {"O–H": 4}, "dipole_e_Å": 0.17, "levels_from_the_vacuum_eV": {"highest_filled": -5.95, "lowest_empty": -1.43}}]}, "full_layer": {"criterion": "By our own criterion the layer is full once further molecules would each gain over 0.6 eV less than the first, on average. That is, roughly and within bounds of our own, how much more weakly a molecule could bind and still be taken up and stay at 200 °C.", "molecules": 3, "per_nm2": 2.7, "count_by_each_method_among_the_listed_coverages": {"r²SCAN+rVV10": 3, "rev-vdW-DF2": 3, "optB88-vdW": 3, "HSE06-D3(BJ)": 3, "ωB97M-V": 3}}, "values": [{"quantity": "the energy of adding the first molecule", "eV": {"r²SCAN+rVV10": -1.74, "rev-vdW-DF2": -1.62, "optB88-vdW": -1.78, "HSE06-D3(BJ)": -1.68, "ωB97M-V": -1.69}, "agreement": "The slab's 5 methods with dispersion agree on the sign, and span 0.16 eV, or 9% of r²SCAN+rVV10's value."}, {"quantity": "the mean energy of adding a molecule, up to the full layer", "eV": {"r²SCAN+rVV10": -1.68, "rev-vdW-DF2": -1.56, "optB88-vdW": -1.82, "HSE06-D3(BJ)": -1.63, "ωB97M-V": -1.73}, "agreement": "The slab's 5 methods with dispersion agree on the sign, and span 0.26 eV, or 15% of r²SCAN+rVV10's value."}], "structure": {"about": "The full layer as r²SCAN+rVV10 relaxed it, in Å, without the hydrogens on carbon. The vacuum lies along +z.", "cell_in_the_plane": [[10.36, 0.0], [-0.07, 10.7]], "molecules": ["B 2.60 7.86 17.78; O 1.21 7.85 17.97; C 0.96 6.72 18.88; C -0.34 6.91 19.61; C 0.90 5.47 18.02; C 2.25 6.78 19.76; C 2.61 5.45 20.40; C 2.24 7.87 20.82; O 3.26 7.16 18.78", "B 6.48 1.62 17.21; O 6.39 2.55 18.19; C 4.99 2.58 18.60; C 4.92 2.85 20.08; C 4.34 3.68 17.78; C 4.48 1.15 18.19; C 3.05 1.14 17.69; C 4.67 0.09 19.26; O 5.38 0.80 17.10", "B 9.91 2.10 18.54; O 10.45 2.76 19.64; C 9.81 2.21 20.81; C 10.77 2.29 21.98; C 8.57 3.05 21.08; C 9.47 0.77 20.34; C 8.26 0.14 20.99; C 10.67 -0.15 20.42; O 9.20 0.97 18.92"], "atoms_of_the_face_that_they_are_bonded_to": "O 7.56 1.48 16.37; O 10.07 2.51 17.28; O 3.16 8.45 16.74"}, "run_times": ["search for a layer's packing with the learned potential PET-MAD and D3(BJ), 5 runs (132 to 216 atoms): 507 to 1,336 s each on 32 vCPUs (AMD EPYC).", "r²SCAN+rVV10 relaxation, with the learned potential PET-MAD choosing the steps, 3 runs (111 to 151 atoms): 24 to 159 s each on 16 vCPUs (AMD EPYC, Intel Xeon).", "r²SCAN+rVV10 single point, with a search for lower electronic states, 7 runs (111 to 191 atoms): 44 to 177 s each on 16 vCPUs (AMD EPYC, Intel Xeon).", "anneals by molecular dynamics, and relaxations with a learned potential, and not DFT, 4 runs (131 to 191 atoms): 109 to 141 s each on one shared H100.", "r²SCAN+rVV10 start of a relaxation, with the learned potential PET-MAD choosing the steps, 20 runs (131 to 191 atoms): 41 to 340 s each on 16 vCPUs (AMD EPYC, Intel Xeon).", "r²SCAN+rVV10 relaxation of a molecule in the DFT code, with the learned potential PET-MAD choosing the steps, 2 runs (2 to 22 atoms): 20 to 31 s each on 8 vCPUs (AMD EPYC).", "r²SCAN+rVV10 single point of a molecule in the DFT code, with a search for lower electronic states, 2 runs (2 to 22 atoms): 15 to 42 s each on 8 vCPUs (AMD EPYC).", "search for a layer's weakest molecule with the learned potential PET-MAD and D3(BJ) (174 atoms): 85 s on 16 vCPUs (Intel Xeon).", "rev-vdW-DF2 single point, with a search for lower electronic states, 6 runs (111 to 191 atoms): 30 to 108 s each on 16 vCPUs (AMD EPYC, Intel Xeon).", "optB88-vdW single point, with a search for lower electronic states, 6 runs (111 to 191 atoms): 28 to 157 s each on 16 vCPUs (AMD EPYC, Intel Xeon).", "HSE06-D3(BJ) single point, with a search for lower electronic states (111 atoms): 16 s on one H200.", "ωB97M-V single point, with a search for lower electronic states (111 atoms): 22 s on one H200.", "HSE06-D3(BJ) single point, with a search for lower electronic states, 5 runs (131 to 191 atoms): 207 to 299 s each on 16 vCPUs (AMD EPYC, Intel Xeon).", "ωB97M-V single point, with a search for lower electronic states, 5 runs (131 to 191 atoms): 452 to 975 s each on 16 vCPUs (AMD EPYC, Intel Xeon).", "rev-vdW-DF2 single point of a molecule in the DFT code, with a search for lower electronic states, 2 runs (2 to 22 atoms): 36 to 40 s each on 8 vCPUs (Intel Xeon).", "optB88-vdW single point of a molecule in the DFT code, with a search for lower electronic states, 2 runs (2 to 22 atoms): 31 to 40 s each on 8 vCPUs (Intel Xeon).", "HSE06-D3(BJ) single point of a molecule in the DFT code, with a search for lower electronic states (22 atoms): 16 s on one H100.", "ωB97M-V single point of a molecule in the DFT code, with a search for lower electronic states (22 atoms): 22 s on one H200.", "HSE06-D3(BJ) single point of a molecule in the DFT code, with a search for lower electronic states (2 atoms): 35 s on 8 vCPUs (Intel Xeon).", "ωB97M-V single point of a molecule in the DFT code, with a search for lower electronic states (2 atoms): 88 s on 8 vCPUs (Intel Xeon)."]}